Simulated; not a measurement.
{"formula": "In2GeSe", "space_group": "I-42d", "property": "surface energy and band edges", "of": {"face": "(1 0 1)", "terminations": ["half a plane of In, with Ge at 0.57 Å beneath it as cut", "half a plane of In, with Se at 0.81 Å beneath it as cut"]}, "method": {"name": "r²SCAN+rVV10 on a slab, with HSE06 for the band edges that are marked so", "program": "dft", "known_error": "In our tests on ten faces, ionisation energies were on average 0.4 eV off in HSE06 and 0.8 in r²SCAN, and up to 1.1 and 1.7 too low (MgO), and seven faces' affinities 0.3 and 0.4 eV off on average, and up to 0.9 and 1.2; the surface energy is untested."}, "notes": ["The cut leaves half of one plane on each side, and a face that ends in a whole plane can have very different values.", "The cut breaks 4.7 In–Ge (2.59 Å) and 4.7 In–Se (2.74 Å) bonds per nm², for the two new faces together.", "The slab's two sides differ, so its energy and stress are their means, and any pair of numbers is in the order of the terminations.", "The slab is bare and stoichiometric. A learned potential (PET-OMat) chose its cut and starting positions, from which r²SCAN+rVV10 relaxed it, with its middle held. A reconstruction may have been missed."], "caution": "Some of these results are doubtful; see the notes after them.", "values": {"mean_surface_energy_J_per_m2": 0.7, "ionisation_energy_eV": [4.77, 5.14], "electron_affinity_eV": [4.55, 4.92], "ionisation_energy_hse06_eV": [4.84, 5.26], "electron_affinity_hse06_eV": [4.35, 4.76], "mean_tensile_surface_stress_averaged_over_directions_N_per_m": 0.9, "outer_atoms_move_out_from_slab_middle_A": [{"In": -0.76}, {"In": -0.71}]}, "structure": {"cell": {"a": 6.122, "c": 12.458}, "sites": [["In", "8d", 0.2283, 0.25, 0.125], ["Ge", "4a", 0, 0, 0], ["Se", "4b", 0, 0, 0.5]], "relaxed_in": "r²SCAN+rVV10", "starting_structure": "a calculated one from the Alexandria database", "slab": {"atoms": 64, "thickness_A": 22.0, "surface_cell": {"a": 7.59, "b": 11.51, "gamma": 103.3}}}, "ground_state": {"method": "r²SCAN+rVV10", "program": "dft", "energy_above_hull_meV_per_atom": 15, "magnetic_order": "none"}, "notes_on_the_results": {"notes": ["Relaxing forms new Ge–Ge bonds of 2.68 Å.", "It moves In atoms by up to 1.4 Å, so the values are of a face that has rearranged, and may no longer end as it was cut.", "Another cut of this face gives 0.75 J/m².", "Another cut of this face, which the learned potential puts about as low or lower, wasn't calculated to the end or failed a check.", "The remaining notes are on the crystal's structure and ground state.", "In r²SCAN+rVV10, a gap as narrow as this crystal's is often half the real one, or less."]}, "run_times": {"this_property": ["The learned potential PET-OMat, first guess at the structure, which DFT may not use (8 atoms): 11 s on 4 vCPUs (AMD EPYC).", "The learned potential PET-OMat, screening and relaxations of candidate slabs, 3 runs (at most 128 atoms): from 48 s (1 face) to 4.3 min (13 faces) on 16 vCPUs, summing to 6.2 min.", "r²SCAN+rVV10 relaxation in a fixed cell, 8 runs (cell with vacuum): from 27 s (24 atoms, 9 k-points, 6 steps) to 2.8 min (64 atoms, 8 k-points, 8 steps) on 16 vCPUs (AMD EPYC), summing to 12 min.", "r²SCAN+rVV10 single point, 7 runs: from 20 s (8 atoms, 150 k-points) to 69 s (24 atoms, 16 k-points, cell with vacuum) on 4 vCPUs, summing to 5.0 min.", "r²SCAN+rVV10 single point, 16 runs: from 26 s (16 atoms, 84 k-points) to 5.9 min (64 atoms, 40 k-points, cell with vacuum) on 16 vCPUs (AMD EPYC), summing to 23 min.", "r²SCAN+rVV10 single point with band energies, 4 runs (cell with vacuum): from 62 s (32 atoms, 25 k-points, bands at 16 k-points) to 4.4 min (64 atoms, 12 k-points, bands at 17 k-points) on 16 vCPUs (AMD EPYC), summing to 9.9 min.", "r²SCAN+rVV10 single point with band energies (8 atoms, 75 k-points, bands at 1 k-point): 11 s on 4 vCPUs (AMD EPYC).", "HSE06 single point (8 atoms, 75 k-points): 15 s on 16 vCPUs (AMD EPYC).", "HSE06 single point with band energies (8 atoms, 75 k-points, bands at 3 k-points): 75 s on 16 vCPUs (AMD EPYC).", "HSE06 single point, 2 runs (24 atoms, 9 k-points, cell with vacuum): 8.6 to 10 min each on 16 vCPUs (AMD EPYC).", "HSE06 single point, 2 runs (48 atoms, 6 k-points, cell with vacuum): 36 min to 3.0 h each on 32 vCPUs (AMD EPYC).", "Together these used 135 vCPU-hours.", "These runs were for 5 cuts of its faces together."]}}